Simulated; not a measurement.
{"title": "Co-reactant's ligand exchange, on α-cristobalite SiO₂(101) with 4.9 single silanols per nm²: first FeCp₂ binds at O–H and loses Cp as CpH; and in this step HCOOH replaces the grafted group's Cp with O₂CH, releasing CpH", "sort": "co-reactant's ligand exchange", "process": "Steps of this sort occur in a co-reactant's half-cycle of atomic layer deposition. These molecules and this surface are one of many combinations that were calculated for comparison, and need not be a working process.", "equation": "O–Fe(C₅H₅)* + HCOOH → O–Fe(O₂CH)* + CpH", "notation": "A star marks what is bound to the surface. The atoms before a grafted atom count the surface's hydrogens that its ligands have taken, and it may be bonded to more. Cp is cyclopentadienyl.", "surface": "α-cristobalite SiO₂(101) with 4.9 single silanols per nm², carrying the product of O–H* + FeCp₂ → O–Fe(C₅H₅)* + CpH. Its Fe atom is bonded to one O and one OH of the face's own", "molecules": ["FeCp₂, bis(cyclopentadienyl)iron", "HCOOH, formic acid", "CpH, cyclopentadiene"], "series": [{"series": "on α-cristobalite SiO₂(101) with 4.9 single silanols per nm²: first M(C₅H₅)₂ binds at O–H and loses Cp as CpH; and in this step HCOOH replaces the grafted group's Cp with O₂CH, releasing CpH", "what_changes": "the central atom M", "here": "Fe"}, {"series": "on α-cristobalite SiO₂(101) with 4.9 single silanols per nm²: first FeL₂ binds at O–H and loses L as HL; and in this step HCOOH replaces the grafted group's L with O₂CH, releasing HL", "what_changes": "the ligand L", "here": "Cp"}, {"series": "on α-cristobalite SiO₂(101) with 4.9 single silanols per nm²: first FeCp₂ binds at O–H and loses Cp as CpH; and in this step HY replaces the grafted group's Cp with Y, releasing CpH", "what_changes": "the molecule HY", "here": "HCOOH"}], "method": {"slab": "The slab was cut from the bulk crystal, with two sheets of tetrahedra. Its lowest layers are held at the bulk's places, and their cut bonds are capped with H. Its top was annealed with the learned potential PET-MAD-S 1.6, and r²SCAN+rVV10 then chose among several forms. The cell has r²SCAN+rVV10's own lattice constants. For this record DFT relaxed all but the 40 held atoms of the slab's 122 (FeSi₃₂C₅H₂₀O₆₄), in a periodic cell of 12.86 by 12.86 Å at 99° (1.63 nm²) that is 25 Å high.", "dft": "Plane-wave PAW DFT in our DFT code, with a cutoff of 540 eV (around which the plane waves fade out), the Γ point alone, Gaussian smearing of 0.01 eV and a dipole correction. Each gas is one molecule in a box, at the same cutoff. Structures were converged on r²SCAN+rVV10's own forces, to 0.03 eV/Å unless a doubt says otherwise, by our optimiser, in which a learned potential only chooses the next point. Each energy is then a single point with a search for lower electronic states, magnetic ones included. The values in HSE06-D3(BJ), rev-vdW-DF2, RPBE and ωB97M-V are such single points on r²SCAN+rVV10's structures, and not those methods' own minima or saddles. RPBE has no dispersion term, so can put a state that dispersion binds, as it does a large adsorbed molecule, far too high.", "search": "Paths were searched with the potential PET-MAD (PET-MAD-S 1.6, learned from r²SCAN without spin), with D3(BJ) added. From 4 choices of reacting atoms it relaxed 210 poses with the bonds half made, tried to climb from 22 of them to saddles, and drove the bonds from 20 other starts, and found 35 paths, repeats included. The choices were of these sorts: at the grafted Fe, with the molecule's hydrogen going straight to the C₅H₅; at the grafted Fe, with the acid's other oxygen binding. A second learned potential made 137 further searches for saddles and relaxed 200 poses of the adsorbed gas. The path that is given began as the second potential's proposal. 6 of the lowest paths were then tried in DFT. The record gives one that runs downhill from the gas if there is one, and otherwise the lowest, preferring those without side reactions. Each saddle has a negative curvature in DFT, and was followed down on both sides. A lower path, or another reaction altogether, may exist. Any barrier between the gas and the path's start wasn't searched for in DFT.", "zero_point_terms": "They are harmonic, from the vibrations of 16 atoms at and around the reacting bonds, with all the others held. Each is for r²SCAN+rVV10's own states, and needn't suit a method whose value is between others.", "warnings": "The optimiser's points go through the program's interface for dynamics, which can warn of a trajectory's energy whenever the search jumps to an unrelated structure. A real change of electronic state at a given structure shows against its single point, and is then listed as a doubt."}, "known_errors": ["This sort of step missed our check against measurements. Against 4 measured apparent activation energies, of silanes with silica's OH and of water with Al–CH₃, with zero-point terms added, r²SCAN+rVV10 was off by 0.27 eV on average (31% of their mean size), and too low in 2. On the same structures the error was 0.26 eV (30%) in HSE06-D3(BJ), 0.28 eV (33%) in rev-vdW-DF2, 0.48 eV (56%) in RPBE. Of 5 differences over 0.3 eV between those cases, r²SCAN+rVV10 had the right sign in 3, and was off by 0.45 eV (55%) on average. One reference was measured in supercritical CO₂, and one is our slope through two measured rates. No barrier of a metal precursor, or on a nitride, was checked. As a rough test of energies, one molecule's ligand exchanges in r²SCAN+rVV10 released this share of a whole cycle's measured heat, which includes the film's condensation: 72% for Al₂O₃.", "In 97 random steps of this kind, searched with one potential, a second search with twice the tries found a path more than 0.1 eV lower, or one with no barrier, in 16, where barriers averaged 0.9 eV. Three slower ones hadn't ended, and neither search can find a mechanism that wasn't among its routes.", "On our structures, mostly of non-metals, VASP's single points repeated 133 of r²SCAN+rVV10's barriers to 0.008 eV on average (1% of their mean size), and 159 reaction energies to 0.012 eV (1%). A finer k-mesh moved such values by under 0.01 eV on average (under 1%), and by 0.17 eV at most.", "Energies are electronic ones, extrapolated to no smearing, with no zero-point, thermal or entropy terms and no spin–orbit coupling. They hold for this slab and coverage, and the slab's size wasn't varied for this case."], "reacting_bonds": {"site_and_mechanism": "at the grafted Fe, with the acid's other oxygen binding", "bonds_to_form": ["H126–C113", "Fe112–O125"], "bonds_to_break": ["O123–H126"], "bonds_free_to_break_or_stay": ["Fe112–C113", "Fe112–C114", "Fe112–C115", "Fe112–C116", "Fe112–C117"]}, "outcome": "One saddle was found on the path. The path's largest rise is from the path's end to the products apart.", "values": [{"quantity": "barrier", "definition": "The energy of the saddle less that of the adsorbed complex. The path itself starts 0.09 eV above the latter, and no barrier between those two was calculated.", "eV": {"r²SCAN+rVV10": 0.41, "HSE06-D3(BJ)": 0.5, "rev-vdW-DF2": 0.29, "RPBE": 0.23, "ωB97M-V": 0.71}, "agreement": "The slab's 4 methods with dispersion span 0.42 eV, or 102% of r²SCAN+rVV10's value.", "zero_point_term_to_add_eV": {"r²SCAN+rVV10": -0.14}}, {"quantity": "saddle's energy from the gas", "definition": "The energy of the saddle less that of the reactants apart. It's negative where the saddle lies below the gas's level.", "eV": {"r²SCAN+rVV10": -0.51, "HSE06-D3(BJ)": -0.36, "rev-vdW-DF2": -0.44, "RPBE": 0.16, "ωB97M-V": -0.19}, "agreement": "The slab's 4 methods with dispersion agree on the sign, and span 0.32 eV, or 63% of r²SCAN+rVV10's value. RPBE, without dispersion, has the opposite sign to r²SCAN+rVV10.", "zero_point_term_to_add_eV": {"r²SCAN+rVV10": -0.1}}, {"quantity": "reverse barrier", "definition": "The energy of the saddle less that of the path's end.", "eV": {"r²SCAN+rVV10": 0.49, "HSE06-D3(BJ)": 0.39, "rev-vdW-DF2": 0.43, "RPBE": 0.31, "ωB97M-V": 0.53}, "agreement": "The slab's 4 methods with dispersion span 0.14 eV, or 29% of r²SCAN+rVV10's value.", "zero_point_term_to_add_eV": {"r²SCAN+rVV10": -0.13}}, {"quantity": "largest rise", "definition": "Each method's own largest rise from one state to a later one, between the reactants and the products, among the states that it calculated. In r²SCAN+rVV10 it's from the path's end to the products apart.", "eV": {"r²SCAN+rVV10": 0.81, "HSE06-D3(BJ)": 0.54, "rev-vdW-DF2": 0.73, "RPBE": 0.23, "ωB97M-V": 0.71}, "agreement": "The slab's 4 methods with dispersion span 0.27 eV, or 33% of r²SCAN+rVV10's value.", "zero_point_term_to_add_eV": {"r²SCAN+rVV10": -0.06}}, {"quantity": "adsorption energy", "definition": "The energy of the adsorbed complex less that of the reactants apart. It's negative where the gas binds, before it reacts. Only places near the reacting sites were searched.", "eV": {"r²SCAN+rVV10": -0.92, "HSE06-D3(BJ)": -0.86, "rev-vdW-DF2": -0.72, "RPBE": -0.08, "ωB97M-V": -0.91}, "agreement": "The slab's 4 methods with dispersion agree on the sign, and span 0.20 eV, or 22% of r²SCAN+rVV10's value. RPBE, without dispersion, has the same sign as r²SCAN+rVV10.", "zero_point_term_to_add_eV": {"r²SCAN+rVV10": 0.04}}, {"quantity": "reaction energy", "definition": "The energy of the products apart less that of the reactants apart. It's negative where the step releases energy. The surface after was relaxed from this path's end, and may not be in its lowest form.", "eV": {"r²SCAN+rVV10": -0.18, "HSE06-D3(BJ)": -0.32, "rev-vdW-DF2": -0.14, "RPBE": -0.3, "ωB97M-V": -0.36}, "agreement": "The slab's 4 methods with dispersion agree on the sign, and span 0.22 eV, or 122% of r²SCAN+rVV10's value. RPBE, without dispersion, has the same sign as r²SCAN+rVV10.", "zero_point_term_to_add_eV": {"r²SCAN+rVV10": -0.03}}, {"quantity": "reaction energy before anything leaves", "definition": "The energy of the path's end less that of the reactants apart.", "eV": {"r²SCAN+rVV10": -1.0, "HSE06-D3(BJ)": -0.75, "rev-vdW-DF2": -0.87, "RPBE": -0.15, "ωB97M-V": -0.72}, "agreement": "The slab's 4 methods with dispersion agree on the sign, and span 0.28 eV, or 28% of r²SCAN+rVV10's value. RPBE, without dispersion, has the same sign as r²SCAN+rVV10.", "zero_point_term_to_add_eV": {"r²SCAN+rVV10": 0.03}}, {"quantity": "desorption energy of what leaves", "definition": "The energy of the products apart less that of the path's end. It includes the surface's relaxation afterwards, and no barrier to it was searched for.", "eV": {"r²SCAN+rVV10": 0.81, "HSE06-D3(BJ)": 0.43, "rev-vdW-DF2": 0.73, "RPBE": -0.15, "ωB97M-V": 0.36}, "agreement": "The slab's 4 methods with dispersion agree on the sign, and span 0.45 eV, or 56% of r²SCAN+rVV10's value. RPBE, without dispersion, has the opposite sign to r²SCAN+rVV10.", "zero_point_term_to_add_eV": {"r²SCAN+rVV10": -0.06}}], "rate_constants": {"about": "log₁₀ of rates in s⁻¹ over one saddle at one site, by harmonic transition-state theory. Each takes its method's energies, and r²SCAN+rVV10's quantum vibrations of the atoms that the zero-point terms cover, with those under 50 cm⁻¹ raised to that. The spread is that of the methods with dispersion. It isn't the whole error, since tunnelling, other paths, anharmonic motion and the other atoms' entropy are left out. None is given where a barrier is too low for the theory, or from a molecule that the method binds by under 3kT. They haven't been checked against measurements, and aren't rates of growth or etching.", "tables": [{"of": "From the gas over the saddle. It's for a free site and an ideal gas at 1 Torr, and holds while adsorbed molecules mostly desorb again. None is given where they would mostly fill the site. The products lie above this saddle, so the whole step can be far slower.", "rates": [{"celsius": 100, "log10_per_second": {"r²SCAN+rVV10": null, "HSE06-D3(BJ)": null, "rev-vdW-DF2": null, "RPBE": -0.5, "ωB97M-V": 4.2}}, {"celsius": 200, "log10_per_second": {"r²SCAN+rVV10": null, "HSE06-D3(BJ)": null, "rev-vdW-DF2": null, "RPBE": -0.2, "ωB97M-V": 3.5}}, {"celsius": 300, "log10_per_second": {"r²SCAN+rVV10": null, "HSE06-D3(BJ)": 4.5, "rev-vdW-DF2": null, "RPBE": 0.0, "ωB97M-V": 3.0}}, {"celsius": 400, "log10_per_second": {"r²SCAN+rVV10": null, "HSE06-D3(BJ)": 4.0, "rev-vdW-DF2": 4.6, "RPBE": 0.1, "ωB97M-V": 2.7}}]}, {"of": "From the adsorbed complex over the saddle. The molecule can desorb instead, so this doesn't rank gases by how readily they react. The products lie above this saddle, so the whole step can be far slower.", "rates": [{"celsius": 100, "log10_per_second": {"r²SCAN+rVV10": 9.0, "HSE06-D3(BJ)": 7.8, "rev-vdW-DF2": 10.7, "RPBE": null, "ωB97M-V": 4.9}, "spread_in_decades": 5.8}, {"celsius": 200, "log10_per_second": {"r²SCAN+rVV10": 9.8, "HSE06-D3(BJ)": 8.9, "rev-vdW-DF2": 11.1, "RPBE": null, "ωB97M-V": 6.6}, "spread_in_decades": 4.5}, {"celsius": 300, "log10_per_second": {"r²SCAN+rVV10": 10.3, "HSE06-D3(BJ)": 9.6, "rev-vdW-DF2": 11.4, "RPBE": null, "ωB97M-V": 7.7}, "spread_in_decades": 3.7}, {"celsius": 400, "log10_per_second": {"r²SCAN+rVV10": 10.7, "HSE06-D3(BJ)": 10.1, "rev-vdW-DF2": 11.7, "RPBE": null, "ωB97M-V": 8.5}, "spread_in_decades": 3.2}]}, {"of": "Backwards from the path's end over the saddle. The molecule can desorb instead, so this doesn't rank gases by how readily they react.", "rates": [{"celsius": 100, "log10_per_second": {"r²SCAN+rVV10": 7.9, "HSE06-D3(BJ)": 9.2, "rev-vdW-DF2": 8.6, "RPBE": null, "ωB97M-V": 7.3}, "spread_in_decades": 1.9}, {"celsius": 200, "log10_per_second": {"r²SCAN+rVV10": 8.9, "HSE06-D3(BJ)": 10.0, "rev-vdW-DF2": 9.5, "RPBE": null, "ωB97M-V": 8.5}, "spread_in_decades": 1.5}, {"celsius": 300, "log10_per_second": {"r²SCAN+rVV10": 9.6, "HSE06-D3(BJ)": 10.5, "rev-vdW-DF2": 10.1, "RPBE": null, "ωB97M-V": 9.3}, "spread_in_decades": 1.2}, {"celsius": 400, "log10_per_second": {"r²SCAN+rVV10": 10.1, "HSE06-D3(BJ)": 10.9, "rev-vdW-DF2": 10.5, "RPBE": null, "ωB97M-V": 9.8}, "spread_in_decades": 1.1}]}]}, "notes": ["A separate search over sites and conformers found no product of this equation alone that lies more than 0.05 eV below this path's.", "HSE06-D3(BJ)'s values are less sure, since the program warned of the surface before the step and the adsorbed complex (dispersion reference change)."], "states": {"about": "All of these are r²SCAN+rVV10's, unless a key names another method. An atom's number is its place in the cell, and a bonded neighbour is any atom within about 1.3 times the sum of the covalent radii, which at a saddle can be a mere contact. Energies count from the surface before the step, with any arriving gas far away. An imaginary wavenumber is from DFT's curvature along a direction that the optimiser's model gave, so its size is a lower limit. Stiff vibrations are the harmonic ones above 1300 cm⁻¹, of the atoms around the reacting bonds alone. Atoms' moments are Hirshfeld's. A slab's gap and edges are those of the whole thin slab at its k-points, surface states and underside included, so they aren't the material's own. Where a molecule has no bound empty level, its LUMO is a state of its box. The dipole is the whole cell's, and is positive where its positive end is on top.", "in_order": [{"state": "the surface before the step", "is": "a minimum", "lengths_Å": {"Fe112–C113": 2.2, "Fe112–C114": 2.25, "Fe112–C115": 2.34, "Fe112–C116": 2.35, "Fe112–C117": 2.25}, "bonded_neighbours_Å": {"Fe112": "O98 1.84, O104 2.25, C113 2.20, C114 2.25, C117 2.25, C115 2.34, C116 2.35", "C113": "H118 1.08, C114 1.42, C117 1.43, Fe112 2.20", "C114": "H119 1.08, C115 1.42, C113 1.42, Fe112 2.25", "C115": "H120 1.08, C116 1.41, C114 1.42, Fe112 2.34", "C116": "H121 1.08, C115 1.41, C117 1.42, Fe112 2.35", "C117": "H122 1.08, C116 1.42, C113 1.43, Fe112 2.25"}, "bader_charges_e": {"Fe112": 1.25, "C113": -0.16, "C114": -0.15, "C115": -0.12, "C116": -0.12, "C117": -0.18}, "moments_muB": {"cell": 4.0, "Fe112": 3.48, "O98": 0.13}, "gap_eV": {"r²SCAN+rVV10": 1.81, "HSE06-D3(BJ)": 3.98}, "band_edges_from_the_vacuum_eV": {"r²SCAN+rVV10": {"highest_filled": -4.85, "lowest_empty": -3.04}, "HSE06-D3(BJ)": {"highest_filled": -5.85, "lowest_empty": -1.86}}, "dipole_e_Å": 0.03}, {"state": "the arriving gas", "is": "a molecule of CH₂O₂", "lengths_Å": {"O123–H126": 0.97}, "stiff_vibrations_per_cm": [1303, 1405, 1809, 3031, 3708], "bonded_neighbours_Å": {"O123": "H126 0.97, C124 1.34", "O125": "C124 1.20", "H126": "O123 0.97"}, "bader_charges_e": {"O123": -1.15, "O125": -1.21, "H126": 0.59}, "homo_lumo_gap_eV": {"r²SCAN+rVV10": 6.06, "HSE06-D3(BJ)": 7.47}}, {"state": "the adsorbed complex", "is": "a minimum off the path, the lowest that was found with the gas whole, which may lie at another site", "energy_eV": -0.92, "lengths_Å": {"O123–H126": 1.02, "O125–Fe112": 2.17, "H126–O98": 1.61}, "bonded_neighbours_Å": {"O98": "Si74 1.60, Fe112 1.97", "Fe112": "O98 1.97, O125 2.17, O104 2.24, C116 2.20, C115 2.25, C117 2.31, C114 2.40", "O123": "H126 1.02, C124 1.30", "O125": "C124 1.23, Fe112 2.17", "H126": "O123 1.02"}, "bader_charges_e": {"O98": -1.55, "Fe112": 1.32, "O123": -1.21, "O125": -1.25, "H126": 0.64, "sum over the atoms from the gas": -0.02}, "moments_muB": {"cell": 4.0, "Fe112": 3.49}, "gap_eV": {"r²SCAN+rVV10": 1.67, "HSE06-D3(BJ)": 4.05}, "dipole_e_Å": 0.0}, {"state": "the path's start", "is": "a minimum", "energy_eV": -0.83, "lengths_Å": {"H126–C113": 3.12, "Fe112–O125": 2.19, "O123–H126": 0.99, "Fe112–C113": 2.43, "Fe112–C114": 2.39, "Fe112–C115": 2.23, "Fe112–C116": 2.16, "Fe112–C117": 2.28}}, {"state": "the saddle", "is": "a saddle", "energy_eV": -0.51, "lengths_Å": {"H126–C113": 1.36, "Fe112–O125": 2.05, "O123–H126": 1.29, "Fe112–C113": 2.75, "Fe112–C114": 2.76, "Fe112–C115": 2.36, "Fe112–C116": 2.12, "Fe112–C117": 2.37}, "angles_deg": {"O123–H126–C113": 170, "Fe112–C113–H126": 72, "C113–Fe112–O125": 88, "C114–Fe112–O125": 110, "C115–Fe112–O125": 140, "C116–Fe112–O125": 129, "C117–Fe112–O125": 94}, "imaginary_wavenumber_per_cm": 1067, "bonded_neighbours_Å": {"Fe112": "O98 1.85, O125 2.05, O104 2.25, C116 2.12, C115 2.36, C117 2.37", "C113": "H118 1.09, H126 1.36, C114 1.44, C117 1.46", "C114": "H119 1.08, C115 1.39, C113 1.44", "C115": "H120 1.08, C114 1.39, C116 1.45, Fe112 2.36", "C116": "H121 1.08, C117 1.40, C115 1.45, Fe112 2.12", "C117": "H122 1.08, C116 1.40, C113 1.46, Fe112 2.37", "O123": "C124 1.26", "O125": "C124 1.26, Fe112 2.05", "H126": "C113 1.36"}, "bader_charges_e": {"Fe112": 1.39, "C113": -0.21, "C114": -0.07, "C115": -0.14, "C116": -0.17, "C117": -0.13, "O123": -1.18, "O125": -1.27, "H126": 0.43}, "moments_muB": {"cell": 4.0, "Fe112": 3.5, "O98": 0.16}, "gap_eV": {"r²SCAN+rVV10": 1.87, "HSE06-D3(BJ)": 3.97}, "dipole_e_Å": 0.28}, {"state": "the path's end", "is": "a minimum", "energy_eV": -1.0, "lengths_Å": {"H126–C113": 1.09, "Fe112–O125": 2.01, "O123–H126": 2.63, "Fe112–C113": 2.99, "Fe112–C114": 3.22, "Fe112–C115": 2.8, "Fe112–C116": 2.12, "Fe112–C117": 2.17}, "bonded_neighbours_Å": {"Fe112": "O98 1.89, O125 2.01, O104 2.09, C116 2.12, C117 2.17", "C113": "H126 1.09, H118 1.10, C114 1.50, C117 1.51", "C114": "H119 1.08, C115 1.35, C113 1.50", "C115": "H120 1.08, C114 1.35, C116 1.46", "C116": "H121 1.08, C117 1.39, C115 1.46, Fe112 2.12", "C117": "H122 1.08, C116 1.39, C113 1.51, Fe112 2.17", "O123": "C124 1.23", "O125": "C124 1.29, Fe112 2.01", "H126": "C113 1.09"}, "bader_charges_e": {"Fe112": 1.5, "C113": 0.03, "C114": -0.04, "C115": -0.04, "C116": -0.16, "C117": -0.16, "O123": -1.24, "O125": -1.26, "H126": 0.07}, "moments_muB": {"cell": 4.0, "Fe112": 3.61, "O98": 0.14}, "gap_eV": {"r²SCAN+rVV10": 1.63, "HSE06-D3(BJ)": 3.76}, "dipole_e_Å": 0.41}, {"state": "the surface after the step", "is": "a minimum", "lengths_Å": {"Fe112–O125": 2.19}, "stiff_vibrations_per_cm": [1331, 1389, 1570, 3041], "bonded_neighbours_Å": {"Fe112": "O98 1.82, O123 2.02, O104 2.13, O125 2.19, C124 2.42", "O123": "C124 1.26, Fe112 2.02", "O125": "C124 1.26, Fe112 2.19"}, "bader_charges_e": {"Fe112": 1.41, "O123": -1.24, "O125": -1.27}, "moments_muB": {"cell": 4.0, "Fe112": 3.62, "O98": 0.14}, "gap_eV": {"r²SCAN+rVV10": 1.69, "HSE06-D3(BJ)": 4.29}, "band_edges_from_the_vacuum_eV": {"r²SCAN+rVV10": {"highest_filled": -4.7, "lowest_empty": -3.01}, "HSE06-D3(BJ)": {"highest_filled": -6.31, "lowest_empty": -2.02}}, "dipole_e_Å": 0.07, "other_bonds_since_the_reactants": "Fe112–O123 formed"}, {"state": "the leaving gas", "is": "a molecule of C₅H₆", "lengths_Å": {"H126–C113": 1.1}, "bonded_neighbours_Å": {"C113": "H126 1.10, H118 1.10, C117 1.50, C114 1.50", "C114": "H119 1.08, C115 1.35, C113 1.50", "C115": "H120 1.08, C114 1.35, C116 1.46", "C116": "H121 1.08, C117 1.35, C115 1.46", "C117": "H122 1.08, C116 1.35, C113 1.50", "H126": "C113 1.10"}, "bader_charges_e": {"C113": 0.02, "C114": -0.05, "C115": -0.04, "C116": -0.04, "C117": -0.05, "H126": 0.03}, "homo_lumo_gap_eV": {"r²SCAN+rVV10": 4.15, "HSE06-D3(BJ)": 5.0}}]}, "structures": {"about": "Positions in Å of the reacting groups and the atoms that hold them, with the vacuum along +z. The slab is periodic in its plane, so two bonded atoms may be printed a cell apart. The minima and saddles are r²SCAN+rVV10's.", "the path's start": "O98 1.38 11.36 13.83; O104 4.81 11.50 14.16; Fe112 2.46 11.17 15.34; C113 3.19 11.12 17.65; C114 4.01 10.24 16.90; C115 3.17 9.28 16.27; C116 1.83 9.57 16.65; C117 1.84 10.73 17.49; H118 3.54 11.96 18.23; H119 5.09 10.28 16.83; H120 3.50 8.46 15.66; H121 0.95 9.02 16.35; H122 0.98 11.20 17.94; O123 4.98 13.52 15.95; C124 3.77 13.99 15.83; O125 2.79 13.34 15.49; H126 5.00 12.60 15.58; H127 3.70 15.06 16.06", "the saddle": "O98 1.42 11.29 13.87; O104 4.69 11.54 14.14; Fe112 2.71 11.41 15.20; C113 3.89 11.20 17.67; C114 4.45 10.12 16.90; C115 3.43 9.43 16.26; C116 2.17 10.00 16.69; C117 2.45 11.07 17.54; H118 4.34 11.51 18.62; H119 5.51 9.92 16.79; H120 3.56 8.60 15.58; H121 1.19 9.62 16.42; H122 1.72 11.67 18.06; O123 4.63 13.58 16.81; C124 3.83 14.07 15.97; O125 2.93 13.45 15.37; H126 4.29 12.38 17.12; H127 3.94 15.15 15.75", "the path's end": "O98 1.57 11.25 13.94; O104 4.70 11.31 14.03; Fe112 2.96 11.71 15.13; C113 4.74 10.83 17.37; C114 4.72 9.50 16.68; C115 3.46 9.20 16.28; C116 2.56 10.29 16.65; C117 3.32 11.31 17.23; H118 5.00 10.72 18.43; H119 5.60 8.89 16.52; H120 3.16 8.31 15.74; H121 1.48 10.22 16.63; H122 2.92 12.14 17.79; O123 4.64 13.60 15.57; C124 3.58 14.22 15.61; O125 2.44 13.62 15.49; H126 5.48 11.52 16.95; H127 3.54 15.31 15.75"}, "run_times": ["search for the lowest product with the learned potential PET-MAD and D3(BJ), 2 runs (127 to 133 atoms): 450 to 691 s each on 16 vCPUs (AMD EPYC, Intel Xeon).", "first guesses at the step's saddles with the learned potential PET-MAD and D3(BJ), 2 runs (127 to 133 atoms): 339 to 702 s each on 16 vCPUs (AMD EPYC, Intel Xeon).", "relaxations with a learned potential, and not DFT, 3 runs (116 to 127 atoms): 39 to 85 s each on one shared H100.", "checks of the proposed structures with the learned potential PET-MAD and D3(BJ), 3 runs (127 to 133 atoms): 86 to 556 s each on 8 vCPUs (AMD EPYC, Intel Xeon).", "r²SCAN+rVV10 relaxation in our DFT code, with the learned potential PET-MAD choosing the steps, 23 runs (112 to 127 atoms): 32 to 2,569 s each on 16 vCPUs (AMD EPYC, Intel Xeon).", "r²SCAN+rVV10 single point in our DFT code, with a search for lower electronic states, 26 runs (112 to 127 atoms): 43 to 1,296 s each on 16 vCPUs (AMD EPYC, AMD EPYC 9755, Intel Xeon, Intel Xeon 6975P-C).", "r²SCAN+rVV10 relaxation of a molecule in our DFT code, with the learned potential PET-MAD choosing the steps, 4 runs (5 to 21 atoms): 24 to 92 s each on 8 vCPUs (AMD EPYC, Intel Xeon).", "r²SCAN+rVV10 single point of a molecule in our DFT code, with a search for lower electronic states, 4 runs (5 to 21 atoms): 16 to 186 s each on 8 vCPUs (AMD EPYC, AMD EPYC 9755, Intel Xeon).", "search for the step's paths with the learned potential PET-MAD and D3(BJ) (127 atoms): 5,330 s on 16 vCPUs (AMD EPYC).", "searches for saddles and their ends with a learned potential, and not DFT, 3 runs (127 atoms): 23 to 559 s each on one shared H100.", "turning groups about their bonds, with no energies: 3 s on 4 vCPUs (AMD EPYC).", "r²SCAN+rVV10 search for saddles and their ends in our DFT code, with the learned potential PET-MAD choosing the steps (127 atoms): 9,588 s on 16 vCPUs (Intel Xeon).", "rev-vdW-DF2 single point of a molecule in our DFT code, with a search for lower electronic states, 2 runs (5 to 11 atoms): 10 to 28 s each on 8 vCPUs (AMD EPYC, AMD EPYC 9755).", "RPBE single point of a molecule in our DFT code, with a search for lower electronic states, 2 runs (5 to 11 atoms): 7 to 12 s each on 8 vCPUs (AMD EPYC, AMD EPYC 9755).", "HSE06-D3(BJ) single point of a molecule in our DFT code, with a search for lower electronic states, 2 runs (5 to 11 atoms): 16 to 25 s each on 8 vCPUs (AMD EPYC, AMD EPYC 9755).", "ωB97M-V single point of a molecule in our DFT code, with a search for lower electronic states, 2 runs (5 to 11 atoms): 42 to 110 s each on 8 vCPUs (AMD EPYC, AMD EPYC 9755).", "rev-vdW-DF2 single point in our DFT code, with a search for lower electronic states (122 atoms): 117 s on 16 vCPUs (AMD EPYC).", "RPBE single point in our DFT code, with a search for lower electronic states (122 atoms): 75 s on 16 vCPUs (AMD EPYC).", "HSE06-D3(BJ) single point in our DFT code, with a search for lower electronic states (122 atoms): 24 s on one H100.", "ωB97M-V single point in our DFT code, with a search for lower electronic states (122 atoms): 73 s on one H100.", "rev-vdW-DF2 single points on 4 structures in our DFT code, with a search for lower electronic states (127 atoms): 472 s on 16 vCPUs (AMD EPYC).", "RPBE single points on 4 structures in our DFT code, with a search for lower electronic states (127 atoms): 283 s on 16 vCPUs (Intel Xeon).", "HSE06-D3(BJ) single points on 4 structures in our DFT code, with a search for lower electronic states (127 atoms): 77 s on one H100.", "ωB97M-V single points on 4 structures in our DFT code, with a search for lower electronic states (127 atoms): 223 s on one H100.", "r²SCAN+rVV10 force constants by finite differences in our DFT code, 5 runs (116 to 127 atoms): 574 to 4,679 s each on 16 vCPUs (AMD EPYC, AMD EPYC 9755, Intel Xeon).", "r²SCAN+rVV10 force constants by finite differences in our DFT code, 2 runs (5 to 11 atoms): 65 to 312 s each on 8 vCPUs (AMD EPYC, AMD EPYC 9755)."]}